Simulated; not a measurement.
{"formula": "LaSbO2Se", "space_group": "Cmcm", "property": "effective masses", "method": {"name": "r²SCAN without spin–orbit coupling or phonons, as the bare bands' conductivity masses, averaged over each edge's carriers at 300 K", "program": "The DFT code and BoltzTraP2 26.3.1", "known_error": "In our tests against HSE06 with spin–orbit coupling, r²SCAN's mean masses were 8% off for the electrons of 12 semiconductors and 13% off for the holes of nine, which were mostly too light."}, "notes": ["A carrier's mass is the harmonic mean over directions.", "The distance to the next band is the least at one k-point, among the states within 0.1 eV of the edge.", "Spin–orbit coupling on its heavy atoms can change the masses markedly.", "Coordinates of k are in the reciprocal axes of the conventional cell.", "The remaining notes are on the crystal's structure and ground state.", "The gap in r²SCAN is typically 20 to 30% too narrow, by our tests."], "structure": {"cell": {"a": 5.582, "b": 12.04, "c": 5.487}, "sites": [["La", "4c", 0, 0.1264, 0.25], ["Sb", "4c", 0, 0.4185, 0.25], ["O", "8e", 0.2689, 0, 0], ["Se", "4c", 0, 0.7541, 0.25]], "relaxed_in": "r²SCAN", "starting_structure": "a calculated one from the Alexandria database"}, "values": {"electron_mass_mₑ": 0.66, "electron_masses_by_direction_mₑ": {"along c": 0.42, "along a": 0.55, "along b": 2.7}, "electron_density_of_states_mass_mₑ": 1.0, "effective_density_of_conduction_states_at_300_K_per_cm3": 2.6e+19, "conduction_bottom_at": "zone-boundary point k = (0, 1, 0)", "distance_to_the_next_conduction_band_eV": 0.44, "hole_mass_mₑ": 1.2, "hole_masses_by_direction_mₑ": {"along a": 0.55, "along c": 2.1, "along b": 3.2}, "hole_density_of_states_mass_mₑ": 3.1, "effective_density_of_valence_states_at_300_K_per_cm3": 1.4e+20, "valence_top_at": "near k = (0.26, 0, 0)", "distance_to_the_next_valence_band_eV": 0.06}, "ground_state": {"method": "r²SCAN", "program": "dft", "energy_above_hull_meV_per_atom": 47, "magnetic_order": "none"}, "run_times": {"this_property": ["r²SCAN single point with band energies, 2 runs (10 atoms, 48 k-points): 8 s (bands at 1 k-point) and 14 s (bands at 60 k-points) on 4 vCPUs (AMD EPYC).", "r²SCAN single point with band energies, 5 runs (10 atoms, 48 k-points): from 12 s (bands at 285 k-points) to 15 s (bands at 268 k-points) on 16 vCPUs (AMD EPYC), summing to 67 s.", "BoltzTraP2, band interpolation and Boltzmann transport (10 atoms, 5 bands, 838 irreducible k-points): 41 s on 4 vCPUs (AMD EPYC).", "Together these used 22 vCPU-minutes."]}}